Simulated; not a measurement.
{"formula": "In2Te2S", "space_group": "Imm2", "property": "electronic permittivity and Born charges", "method": {"name": "HSE06 perturbation theory, with the ions held, on the structure from r²SCAN+rVV10", "program": "dft", "known_error": "In our tests of HSE06 on 19 crystals without moments, the electronic permittivity was typically 2% from the measured one, and at worst 35% too low."}, "notes": ["Those differ slightly, which adds to the error of any difference between the runs, and can by itself fail a check.", "The indices and the reflectance, at normal incidence, hold well below the gap and above the vibrations, and the polarisability is by Clausius and Mossotti's relation. A single permittivity is a mean over directions, and the single index and the reflectance follow from the mean electronic permittivity. The principal indices are listed lowest first, and the birefringence is their spread.", "Tensors have x along a and y in the plane of a and b, and a Born tensor is that of the atom at its site's listed position, with a row for each direction of the field.", "The structure's stability wasn't tested in HSE06.", "The values leave out spin–orbit coupling.", "The remaining notes are on the crystal's structure and ground state.", "The gap in r²SCAN+rVV10 is typically 20 to 30% too narrow, by our tests.", "With spin–orbit coupling a gap in r²SCAN+rVV10 is usually too narrow, so it needn't be nearer the real one than the gap without."], "caution": "Some of these results are doubtful; see the notes after them.", "structure": {"cell": {"a": 4.362, "b": 12.73, "c": 5.889}, "sites": [["In", "4d", 0, 0.1507, 0], ["Te", "4d", 0, 0.3532, 0.1906], ["S", "2a", 0, 0, 0.2505]], "relaxed_in": "r²SCAN+rVV10", "starting_structure": "a calculated one, made by putting other elements into a structure from the Materials Project or the Crystallography Open Database and relaxing it with the learned potential PET-OMat"}, "values": {"electronic_permittivity": 7.41, "refractive_index": 2.72, "principal_refractive_indices": [2.603, 2.76, 2.8], "birefringence": 0.196, "reflectance_below_the_gap": 0.214, "electronic_polarisability_Å3_per_formula_unit": 26.6, "electronic_permittivity_tensor": [[7.62, 0, 0], [0, 7.84, 0], [0, 0, 6.78]], "born_charges_e": [{"site": "In", "mean": 2.85, "tensor": [[3.04, 0, 0], [0, 2.92, -0.6], [0, 0.71, 2.58]]}, {"site": "Te", "mean": -1.73, "tensor": [[-2.43, 0, 0], [0, -1.2, -0.7], [0, -0.56, -1.56]]}, {"site": "S", "mean": -2.24, "tensor": [[-1.22, 0, 0], [0, -3.44, 0], [0, 0, -2.04]]}]}, "ground_state": {"method": "r²SCAN+rVV10", "program": "dft", "energy_above_hull_meV_per_atom": 45, "magnetic_order": "none"}, "notes_on_the_results": {"notes": ["Where the gap without exact exchange is narrow or closed, as it is here, HSE06's electronic permittivity can be far off."]}, "run_times": {"this_property": ["HSE06 single point (5 atoms, 48 k-points): 13 s on 16 vCPUs (AMD EPYC).", "HSE06 DFPT permittivity and Born charges with their ground state (5 atoms, 48 k-points): 8.9 min on 16 vCPUs (AMD EPYC).", "HSE06 DFPT permittivity and Born charges with their ground state (5 atoms, 243 k-points, 400-point k-mesh for the field's response in a reduced basis, 1,792-point k-mesh for the sum of the electric susceptibility, 12-point k-mesh for the exact exchange in that response): 30 min on 32 vCPUs (Intel Xeon).", "r²SCAN DFPT permittivity and Born charges with their ground state (5 atoms, 48 k-points): 77 s on 4 vCPUs (AMD EPYC).", "r²SCAN DFPT permittivity and Born charges with their ground state (5 atoms, 144 k-points, 576-point k-mesh for the density and further k-points of its own for the field's response): 40 s on 16 vCPUs (AMD EPYC).", "Together these used 18 vCPU-hours."]}}